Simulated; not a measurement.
{"formula": "BaNiC2", "space_group": "Amm2", "property": "band gap under pressure", "method": {"name": "r²SCAN, from cells of slightly less and more volume with the shape and atoms relaxed, at 0 K", "program": "dft", "known_error": "In our tests of r²SCAN on nine mostly stiff crystals without moments, the gap's dE/d ln V was on average 1.0 eV from the measured one and its dE/dP 7 meV per GPa, though a soft crystal's error per GPa can be many times that."}, "notes": ["The remaining notes are on the crystal's structure and ground state.", "In an intermetallic compound, boride, carbide or silicide of a transition metal, the gap in r²SCAN can be too wide as well as too narrow."], "caution": "Some of these results are doubtful; see the notes after them.", "values": {"gap_slope_with_pressure_meV_per_GPa": 3.9, "gap_slope_with_log_volume_eV": -0.37, "least_direct_gap_slope_with_log_volume_eV": 0.53, "hydrostatic_bulk_modulus_GPa": 94.3}, "structure": {"cell": {"a": 4.395, "b": 4.628, "c": 6.192}, "sites": [["Ba", "2a", 0, 0, 0], ["Ni", "2b", 0.5, 0, 0.3761], ["C", "4e", 0.5, 0.1431, 0.6822]], "relaxed_in": "r²SCAN", "starting_structure": "a calculated one from the Alexandria database"}, "ground_state": {"method": "r²SCAN", "program": "dft", "energy_above_hull_meV_per_atom": 51, "band_gap_eV": 0.42, "magnetic_order": "none"}, "notes_on_the_results": {"notes": ["With 2% less and more volume (steps of 0.02 in ln V), and the shape and atoms relaxed, the pressure changes by +1.97 and −1.80 GPa, which is a bulk modulus of 94.3 GPa. Each 1% of volume changes a by 0.41%, b by 0.27% and c by 0.32%.", "The r²SCAN gap changes by +7 meV when squeezed and by −7 meV when stretched, so dE/d ln V is −0.37 eV and dE/dP is 3.9 meV per GPa.", "The least direct gap changes by −11 meV when squeezed and by +10 meV when stretched, so its dE/d ln V is 0.53 eV and its dE/dP is −5.7 meV per GPa.", "A slope of under 1 eV in the volume is within the method's error, so even its sign is unsure.", "The remaining notes are on the crystal's structure and ground state.", "Another structure of this formula, one from our own calculations in space group P4/nmm, lies 22 meV per atom below the crystal."]}, "run_times": {"this_property": ["r²SCAN relaxation in a fixed cell, 6 runs (4 atoms, 576 k-points): from 16 s (2 steps) to 27 s (5 steps) on 4 vCPUs (AMD EPYC), summing to 2.1 min.", "r²SCAN single point with band energies, 3 runs (4 atoms, 384 k-points): from 13 s (bands at 83 k-points) to 14 s (bands at 84 k-points) on 4 vCPUs (AMD EPYC), summing to 40 s.", "Together these used 11 vCPU-minutes."]}}